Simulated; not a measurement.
{"formula": "FeP3", "space_group": "Im-3", "property": "band gap", "method": {"name": "HSE06, without phonons or spin–orbit coupling", "program": "dft", "known_error": "In our tests HSE06 closed several narrow gaps, of up to 0.3 eV, and an optical one of 0.75 eV. A zero can also be false where the real crystal has a lower symmetry."}, "notes": ["The run keeps the crystal's symmetry, so it could miss a gap that needs orbitals or charges to order.", "The remaining notes are on the crystal's structure and ground state.", "r²SCAN puts the magnetic metals Cr, Fe and Co too low in energy beside many of their compounds, so one that has been made can seem unstable, most of all where that element is among its competing phases.", "r²SCAN can give a metal moments that are too large, or that the real one lacks, and can choose the wrong order."], "values": {"band_gap_eV": 0.0}, "structure": {"cell": {"a": 7.783}, "sites": [["Fe", "8c", 0.25, 0.25, 0.25], ["P", "24g", 0, 0.1448, 0.3517]], "relaxed_in": "r²SCAN", "starting_structure": "a guess, made by putting other elements into another crystal's structure, and relaxing or resizing it with learned potentials"}, "ground_state": {"method": "r²SCAN", "program": "dft", "energy_above_hull_meV_per_atom": 96, "band_gap_eV": 0.0, "magnetic_order": "ferromagnetic"}, "notes_on_the_results": {"notes": ["Neither spin has a gap at the Fermi level in HSE06.", "The remaining notes are on the crystal's structure and ground state.", "Another structure of this formula, one built by analogy with a form of RuP₃, in space group P-1, lies 68 meV per atom below the crystal."]}, "run_times": {"this_property": ["HSE06 single point with band energies (16 atoms, 4×4×4 k-mesh, bands at 1 k-point, spin-polarised): 22 s on 16 vCPUs (AMD EPYC).", "HSE06 single point (16 atoms, 4×4×4 k-mesh, spin-polarised): 37 s on 16 vCPUs (Intel Xeon).", "Together these used 16 vCPU-minutes."]}}